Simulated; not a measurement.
{"formula": "SiSeS", "space_group": "P2_1/c", "property": "one free layer's structure and bands, and the energy to peel it off the crystal", "method": {"name": "r²SCAN+rVV10, with HSE06 for the gap that is marked so", "program": "dft", "known_error": "In our tests its exfoliation energies lay within the wide scatter of measurements for three crystals and 35% under the one measurement for a fourth, the gaps of 11 monolayers were on average a fifth narrower than tunnelling spectra give on a substrate (which itself narrows them), and the ionisation energies of three dichalcogenides were within 0.15 eV of the usual values on a substrate, so that with the narrow gaps their affinities came out 0.4 to 0.6 eV too large, while wide-gap BN's ionisation energy was 1.5 eV too small. Those tests were all without HSE06."}, "notes": ["X lies along the layer's a, and Y along its b.", "Here k is in the reciprocal vectors of the layer's cell.", "The layer's values leave out spin–orbit coupling.", "The shortest contact between the crystal's layers is Se–Se.", "The layer was relaxed with about 14 Å of vacuum between its images, keeping its symmetry, and wasn't tested for distortions or unstable vibrations. Its cell is converged to about 0.3% by its stress, with any steps made between relaxations in fixed cells.", "The space group and the ground state are the bulk crystal's, as are the sizes of the errors in the later notes, though their warnings about the method hold for the layer too.", "The remaining notes are on the crystal's structure and ground state.", "The gap in r²SCAN+rVV10 is typically 20 to 30% too narrow, by our tests."], "caution": "Some of these results are doubtful; see the notes after them.", "structure": {"free_layer": {"layer_group_in_its_standard_setting": "p2_1/b11", "cell": {"a": 6.201, "b": 7.631, "gamma": 90.0}, "columns": ["element", "x", "y", "height_Å"], "atoms": [["Si", 0.0777, 0.3674, -0.817], ["Si", 0.5777, 0.1326, -0.817], ["Si", 0.4223, 0.8674, 0.817], ["Si", 0.9223, 0.6326, 0.817], ["Se", 0.4151, 0.3706, -1.733], ["Se", 0.9151, 0.1294, -1.733], ["Se", 0.0849, 0.8706, 1.733], ["Se", 0.5849, 0.6294, 1.733], ["S", 0.4423, 0.883, -1.314], ["S", 0.9423, 0.617, -1.314], ["S", 0.0577, 0.383, 1.314], ["S", 0.5577, 0.117, 1.314]], "relaxed_in": "r²SCAN+rVV10"}, "bulk_crystal": {"cell": {"a": 6.657, "b": 7.685, "c": 6.173, "beta": 108.12}, "sites": [["Si", "4e", 0.1267, 0.1316, 0.1242], ["Se", "4e", 0.2684, 0.129, 0.5122], ["S", "4e", 0.2099, 0.6148, 0.5143]], "relaxed_in": "r²SCAN+rVV10", "starting_structure": "a calculated one, made by putting other elements into a structure from the Materials Project or the Crystallography Open Database and relaxing it with the learned potential PET-OMat"}}, "values": {"exfoliation_energy_meV_per_Å2": 13.1, "exfoliation_energy_meV_per_atom": 52, "layer_band_gap_eV": 3.26, "layer_gap_is_direct": false, "layer_least_direct_gap_eV": 3.36, "layer_valence_top_at": "a point near k = (0.35, 0.44)", "layer_conduction_bottom_at": "a point 0.9 of the way from Γ to X", "layer_band_gap_hse06_eV": 3.88, "layer_ionisation_energy_eV": 6.48, "layer_electron_affinity_eV": 3.21, "layer_magnetic_order": "none", "layer_thickness_between_outermost_nuclei_Å": 3.47, "layer_strain_when_freed_percent": {"least": -0.7, "greatest": 0.5}, "layer_spacing_in_the_crystal_Å": 6.33, "shortest_contact_between_layers_Å": 3.71}, "ground_state": {"method": "r²SCAN+rVV10", "program": "dft", "energy_above_hull_meV_per_atom": 5, "magnetic_order": "none"}, "notes_on_the_results": {"notes": ["Where the edges lie is less sure than the gap, since other valleys may come close.", "In HSE06, by the DFT code, at the same positions and without spin–orbit coupling, the layer's gap is 3.88 eV, direct or nearly so. The crystal's gap in HSE06 is 3.70 eV."]}, "run_times": {"this_property": ["r²SCAN+rVV10 single point, 9 runs (12 atoms): from 8 s to 17 s (both of those: 60 k-points) on 4 vCPUs, summing to 1.8 min.", "r²SCAN+rVV10 single point, 2 runs (12 atoms, 60 k-points): 6 to 7 s each on 16 vCPUs (AMD EPYC).", "r²SCAN+rVV10 relaxation in a fixed cell, 4 runs (12 atoms, 12 k-points, cell with vacuum, 5 steps): 7 to 12 s each on 16 vCPUs, summing to 38 s.", "r²SCAN+rVV10 single point with band energies, 4 runs (12 atoms, 12 k-points, cell with vacuum): from 9 s (bands at 25 k-points) to 15 s (bands at 59 k-points) on 16 vCPUs (AMD EPYC), summing to 51 s.", "HSE06 single point with band energies (12 atoms, 9 k-points, bands at 3 k-points, cell with vacuum): 17 s on 32 vCPUs (AMD EPYC).", "HSE06 single point with band energies (12 atoms, 20 k-points, bands at 3 k-points): 13 s on 16 vCPUs (AMD EPYC).", "Together these used 47 vCPU-minutes."]}}